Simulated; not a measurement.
{"formula": "NaYP4O12", "space_group": "P2_1/c", "property": "effective masses", "method": {"name": "r²SCAN without spin–orbit coupling or phonons, as the bare bands' conductivity masses, averaged over each edge's carriers at 300 K", "program": "The DFT code and BoltzTraP2 26.3.1", "known_error": "We have no test on bands as narrow as its holes', whose masses depend strongly on the functional, and whose real carriers often hop as small polarons, while in our tests the electrons' masses of 12 semiconductors were 8% off HSE06's."}, "notes": ["A carrier's mass is the harmonic mean over directions.", "The distance to the next band is the least at one k-point, among the states within 0.1 eV of the edge.", "Values are capped at 50 mₑ. A heavier mass is only rough, and the interpolation's noise can make it far too light.", "Coordinates of k are in the reciprocal axes of the conventional cell.", "The remaining notes are on the crystal's structure and ground state.", "The gap in r²SCAN is typically 20 to 30% too narrow, by our tests."], "structure": {"cell": {"a": 7.164, "b": 13.016, "c": 12.008, "beta": 125.96}, "sites": [["Na", "4e", 0.0617, 0.2226, 0.0621], ["Y", "4e", 0.4633, 0.2188, 0.9765], ["P", "4e", 0.0054, 0.6029, 0.2563], ["P", "4e", 0.1126, 0.6153, 0.7366], ["P", "4e", 0.3445, 0.6289, 0.1968], ["P", "4e", 0.4323, 0.0912, 0.7011], ["O", "4e", 0.0741, 0.5127, 0.7913], ["O", "4e", 0.0941, 0.6272, 0.1648], ["O", "4e", 0.0995, 0.1488, 0.8974], ["O", "4e", 0.1927, 0.6102, 0.4069], ["O", "4e", 0.2049, 0.167, 0.2965], ["O", "4e", 0.2213, 0.6891, 0.8528], ["O", "4e", 0.2926, 0.5808, 0.706], ["O", "4e", 0.3308, 0.7122, 0.1071], ["O", "4e", 0.346, 0.1631, 0.5839], ["O", "4e", 0.3524, 0.5216, 0.1353], ["O", "4e", 0.3647, 0.111, 0.7952], ["O", "4e", 0.4758, 0.1328, 0.1521]], "relaxed_in": "r²SCAN", "starting_structure": "a calculated one from the Materials Project"}, "values": {"electron_mass_mₑ": 0.59, "electron_masses_by_direction_mₑ": {"at 2° from a": 0.57, "at 2° from the normal to the ab plane": 0.59, "along b": 0.6}, "electron_density_of_states_mass_mₑ": 0.57, "effective_density_of_conduction_states_at_300_K_per_cm3": 1.1e+19, "conduction_bottom_at": "Γ", "distance_to_the_next_conduction_band_eV": 0.39, "hole_mass_mₑ": 8.0, "hole_masses_by_direction_mₑ": {"normal to the ab plane": 3.8, "along b": 11, "along a": "over 50"}, "hole_density_of_states_mass_mₑ": 9.7, "effective_density_of_valence_states_at_300_K_per_cm3": 7.6e+20, "valence_top_at": "near k = (0.25, 0, −0.26)", "distance_to_the_next_valence_band_eV": 0.0}, "ground_state": {"method": "r²SCAN", "program": "dft", "energy_above_hull_meV_per_atom": 0, "magnetic_order": "none"}, "notes_on_the_results": {"notes": ["The valence band comes within 0.02 eV of its top at Γ too.", "Holes, whose edge lies at a point near k = (0.25, 0, −0.26): 3.79 mₑ normal to the ab plane, 10.7 along b and 50 along a, with a harmonic mean of 7.96. Their band comes within 0.02 eV of that edge at Γ, where the gap counts as direct. Their density-of-states mass, with all bands and valleys, is 9.72 mₑ. At the edge's own wavevector, the next band lies 0.03 eV lower. Among the states within 0.1 eV of the edge, that vertical distance falls to zero."]}, "run_times": {"this_property": ["r²SCAN single point with band energies, 7 runs (72 atoms, 12 k-points): from 21 s (bands at 1 k-point) to 3.1 min (bands at 320 k-points) on 16 vCPUs, summing to 11 min.", "BoltzTraP2, band interpolation and Boltzmann transport (72 atoms, 16 bands, 429 irreducible k-points): 8 s on 4 vCPUs (AMD EPYC).", "Together these used 2.8 vCPU-hours."]}}